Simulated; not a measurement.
{"formula": "Yb2Ti2O7", "space_group": "Fd-3m", "property": "the elastic constants, and the bulk, shear and Young's moduli", "method": {"name": "small strains, starting from the crystal as relaxed in rev-vdW-DF2", "program": "VASP 6.6.1", "run_in": "rev-vdW-DF2", "as_run": ["VASP strained the relaxed crystal, in rev-vdW-DF2."], "in_general": "The cell is strained slightly along each independent direction, its atoms are relaxed, and the elastic constants are read from the stresses, in the ground state's own method and magnetic order. The moduli are Hill's means for a dense polycrystal at 0 K. They say how a perfect crystal gives at first, and nothing of when it yields or breaks. Our DFT code, VASP or ABINIT gives the forces and stresses, and our own scripts fit the constants to them. Outside our DFT code they also relax the atoms, and they correct VASP's stress for its cutoff.", "caveats": ["The ground state's runs didn't search the filling of the open d or f shell, so a state of lower energy, perhaps with a gap, may have been missed."]}, "notes": ["VASP strained the relaxed crystal, in rev-vdW-DF2."], "structure": {"origin_choice": 2, "cell": {"a": 10.059}, "sites": [["Yb", "16c", 0, 0, 0], ["Ti", "16d", 0.5, 0.5, 0.5], ["O", "8a", 0.125, 0.125, 0.125], ["O", "48f", 0.4196, 0.125, 0.125]], "relaxed_in": "rev-vdW-DF2", "starting_structure": "a measured one from the Crystallography Open Database"}, "values": {"bulk_modulus_in_GPa": null, "shear_modulus_in_GPa": null, "Young's_modulus_in_GPa": null}, "notes_on_the_results": {"notes": ["Stiffness: no result. A strained cell's calculation didn't finish."]}, "run_times": {"this_calculation": ["The learned potential PET-OMat, finite-difference Hessian to precondition DFT's relaxation (22 atoms): 9 s on 4 vCPUs (Intel Xeon).", "VASP, rev-vdW-DF2 relaxation in a fixed cell for the elastic constants, unfinished (22 atoms, 8×8×8 k-mesh, spin-polarised): 5.0 h on 32 vCPUs (Intel Xeon).", "Together these used 160 vCPU-hours."]}}